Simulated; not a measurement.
{"property": "migration barrier of a dopant or an impurity", "host": "HfSiO4", "host_structure": "zircon-type", "guest": "Zn", "defect": "interstitial Zn", "charge": 2, "unpaired_electrons": 0, "choice_of_charge": "A rough first look in r²SCAN tried the charges +2 and 0. This one was taken as the lowest of those over part of the gap. It needn't be the stable one at a given Fermi level.", "definition": "The highest point of the lowest path that was found on which the guest can travel without end in at least one direction, counted from the defect's lowest form (a form is a relaxed local minimum), at a fixed charge and spin. As for diffusion in equilibrium, the path needn't pass through that form, though a guest that starts there has to get out of it first. The guest may take a host atom's site while that atom stays beside it (within 3.3 Å for the lowest form, unless the path has a lower one, and about 4.7 Å on the way, or 0.3 Å more in the larger cell). It leaves out the energy to form the defect, and any trapping at others.", "method": "Plane-wave PAW DFT in our DFT code, on the host's r²SCAN lattice, with the supercell fixed and all atoms free. Forms were relaxed from many starts and joined by climbing-image elastic bands, in r²SCAN at 420 eV, in 96 sites with one mean-value k-point. The search then went on from its low forms and hops in 324 sites with the Γ point. In all it took 60 relaxations and 45 bands in r²SCAN. r²SCAN's barrier is from single points on the deciding structures, at 520 eV with one mean-value k-point. HSE06's adds to each of those the change from r²SCAN to HSE06 in the 96-site cell, where both relaxed the forms and the bands. HSE06 had no search of its own. The barrier has no spin polarisation. Single points at 420 eV, with the searches' k-points, then tested the lowest form and the highest saddle against r²SCAN's triplet and, if that lay under 2.5 eV above, against a start with opposite spins. Warnings about magnetism can come from those. A charged cell has a uniform background, and no correction, which would nearly cancel in a barrier. There is no zero-point, thermal, spin–orbit or added dispersion term.", "known_errors": "Against measured barriers of interstitials, r²SCAN missed 13 in covalent semiconductors, mostly silicon, by 0.11 eV on average (at worst 0.75 too low); 5 of H, Li and He in TiO₂, SnO₂ and In₂O₃ by 0.42 eV on average (at worst 1.15 too low); and 10 loosely measured ones, most in nitrides, by 0.43 eV on average (at worst 1.15 too low). HSE06 did about as well. None was of a halogen or in HfO₂, ZrO₂ or Al₂O₃, and a measured barrier can include trapping or be along a harder direction. The search can miss a lower form or path. A second one, with other random starts and twice the effort, moved 3 of 97 barriers by over 0.1 eV. VASP, on the same structures, came within 0.02 eV of 18 r²SCAN barriers of closed-shell defects in hosts with a gap, on average, and 0.11 at worst.", "migration_barrier_eV": {"r2SCAN": 0.04, "HSE06": null}, "r2SCAN_barrier_is_for_travel": "along [0 0 1]", "why_null": {"HSE06": "In the smaller cell the highest point of its hop was an end that had to be held in place, so HSE06's change wasn't taken at a saddle."}, "directions": {"about": "These are r²SCAN's as relaxed, and those by extent count from form A. Directions and planes are in the conventional cell, and stand for their equivalents, which together may span more dimensions than one path does. All but the lowest had a lighter search, and so are upper bounds.", "r2SCAN_barriers_by_extent_of_travel_eV": {"along [0 0 1]": 0.04, "in all three dimensions": 2.15}}, "path": {"about": "Structures and energies here are r²SCAN's as relaxed, before the final single points, and energies count from form A. A letter stands for all of a form's copies by symmetry, and a hop may be taken either way. Up to five of the lowest forms are listed, with those on the path. Other atoms than those named may lie well off their sites.", "forms": {"A": {"r2SCAN_energy_eV": 0.0, "is": "Zn between the sites. Nearest to the guest are 6 O at 1.90 to 2.26 Å."}, "B": {"r2SCAN_energy_eV": 0.04, "is": "Zn between the sites. Nearest to the guest are 4 O at 1.89 to 1.96 Å."}, "C": {"r2SCAN_energy_eV": 1.17, "is": "Zn between the sites. Nearest to the guest are 4 O at 1.82 to 1.97 Å."}}, "hops": [{"hop": 1, "between": ["A", "B"], "largest_moves": "Zn by 0.8 Å", "r2SCAN_energies_along_it_eV": [0.0, 0.01, 0.02, 0.04, 0.04], "is_the_highest": true}], "a_sequence_of_hops_that_repeats": [1, 1], "at_the_highest_saddle": "Nearest to the guest are 4 O at 1.89 to 1.96 Å."}, "r2SCAN_as_relaxed_by_sites_in_the_supercell_eV": {"96": 0.04, "324": 0.04}, "structures": {"about": "The cells are the host's r²SCAN ones. The atoms are those within 4.5 Å of the guest, in Å from it, as r²SCAN relaxed them. The saddle needn't lie beside the lowest form.", "space_group": "I4_1/amd (141)", "conventional_cell_ang": [[6.582, 0.0, 0.0], [0.0, 6.582, 0.0], [0.0, 0.0, 5.971]], "supercell_ang": [[-9.872, 9.872, 8.957], [9.872, -9.872, 8.957], [9.872, 9.872, -8.957]], "lowest_form": ["Zn 0.00 0.00 0.00", "O -1.84 -0.36 -0.30", "O 1.84 -0.36 0.29", "O -0.41 1.67 1.14", "O 0.41 1.66 -1.15", "O -0.42 -1.47 1.66", "O 0.41 -1.47 -1.66", "Si -1.77 -1.65 0.76", "Si 1.77 -1.65 -0.77", "Hf 1.81 1.89 0.80", "Hf -1.81 1.89 -0.81", "O 1.67 0.54 2.62", "O -1.67 0.54 -2.63", "Hf 1.70 -1.59 2.28", "Hf -1.71 -1.59 -2.29", "Si -1.65 1.74 2.23", "Si 1.65 1.74 -2.24", "O 1.72 -2.79 0.35", "O -1.72 -2.79 -0.36", "O -2.86 1.79 1.13", "O 2.85 1.79 -1.14", "O -1.67 0.51 3.28", "O 1.67 0.51 -3.29", "O -2.90 -1.62 1.88", "O 2.89 -1.62 -1.89", "O 1.64 3.85 0.33", "O -1.64 3.85 -0.34", "O 1.68 2.97 2.66", "O -1.68 2.97 -2.67", "O 3.78 1.77 1.17", "O -3.78 1.77 -1.18", "O 0.43 -1.54 4.11", "Hf -1.68 -1.55 3.77", "O -0.43 -1.54 -4.11", "Hf 1.68 -1.55 -3.78", "Si 1.65 1.74 3.73", "O 3.74 -1.55 1.83", "Si -1.66 1.74 -3.74", "O -3.74 -1.55 -1.84"], "highest_saddle": ["Zn 0.00 0.00 0.00", "O 1.81 -0.36 -0.43", "O -0.36 1.79 0.49", "O -1.65 -0.40 -0.97", "O -0.40 -1.63 1.02", "Si -1.74 -1.74 0.03", "O 0.49 1.67 -1.82", "O 1.67 0.50 1.88", "Hf 1.89 1.89 0.03", "Si 1.76 -1.64 -1.49", "Si -1.64 1.76 1.55", "Hf -1.67 1.82 -1.53", "Hf 1.81 -1.67 1.59", "O 0.48 -1.58 -2.47", "O -1.59 0.48 2.54", "O 1.75 -2.79 -0.36", "O -2.80 1.75 0.42", "O -1.67 -2.85 -1.09", "O -2.85 -1.66 1.16", "O -1.59 0.51 -3.34", "Hf -1.60 -1.61 -3.00", "O 0.50 -1.58 3.40", "Si 1.70 1.71 -2.94", "Hf -1.62 -1.59 3.06", "Si 1.71 1.70 3.00", "O 2.93 1.77 -1.87", "O 1.77 2.94 1.94", "O 2.94 -1.62 -2.57", "O 1.72 3.85 -0.39", "O 3.85 1.73 0.45", "O -1.58 3.81 -1.05", "O -1.61 2.95 2.62", "O 3.81 -1.58 1.11", "O 1.71 0.48 -4.00", "O 0.48 1.72 4.06", "O -3.68 1.72 -1.90"]}, "warnings_in_any_run_including_those_set_aside": {"cutoff_below_recommended": "The cutoff of 420 eV is below the recommended 500 eV.", "changed_orbitals": "An atom's p, d or f electrons moved to other orbitals or atoms between two SCF runs.", "barrier_in_doubt": "The path is highest at an end point, so it has no barrier, to the accuracy of force_tolerance.", "neb_end_point": "The last end point has a residual force of 0.292 eV/Å, so the barrier from this end point is underestimated.", "lost_moment": "An atom or the cell lost its initial magnetic moment."}, "run_times": ["a first look at one charge, with several r²SCAN relaxations side by side, in our DFT code (97 atoms): 246 s on 16 vCPUs (AMD EPYC).", "a stretch of the search, which is many r²SCAN relaxations and elastic bands, in our DFT code, 2 runs (97 to 325 atoms): 1,939 to 4,191 s each on 16 vCPUs (AMD EPYC).", "r²SCAN single point, in our DFT code, 2 runs (97 atoms): 30 to 51 s each on 16 vCPUs (AMD EPYC).", "r²SCAN single point, at the higher cutoff and on the finer mesh, in our DFT code, 3 runs (325 atoms): 163 to 184 s each on 16 vCPUs (AMD EPYC).", "relaxations in r²SCAN and then in HSE06, in our DFT code, 2 runs (97 atoms): 87 to 106 s each on 16 vCPUs (AMD EPYC).", "elastic bands in r²SCAN and then in HSE06, with their ends' relaxations, in our DFT code (97 atoms): 412 s on 16 vCPUs (AMD EPYC).", "HSE06 single point, in our DFT code (97 atoms): 67 s on 16 vCPUs (AMD EPYC).", "r²SCAN single points that test a closed shell against spin-polarised states, in our DFT code, 3 runs (97 to 325 atoms): 90 to 635 s each on 16 vCPUs (AMD EPYC)."]}